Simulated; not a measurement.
{"formula": "MgCd3Se4", "space_group": "P-43m", "property": "point defect", "of": {"defect": "Cd on Se's site"}, "method": {"name": "r²SCAN+rVV10 supercell at one k-point, searched from several starting structures in PBEsol, corrected for its size, and set against HSE06's band edges", "program": "VASP 6.6.1, with our DFT code for the band edges and the permittivity, and pydefect 0.10.1 for the correction", "known_error": "This sort of defect wasn't checked systematically, but donors' levels deeper than 0.1 eV were 0.4 eV from measured ones on average, and anion vacancies' 0.6 eV; formation energies were 0.5 eV off for Schottky and Frenkel pairs, nearly all in halides, and a like calculation of neutral oxygen vacancies was 0.8 eV off."}, "notes": ["Charges from +2 to −4 were calculated, in a supercell of 48 atoms whose images lie 10.5 Å apart. There, at one mean-value k-point, away from Γ, VASP relaxed 19 defect structures with PBEsol, and then, with r²SCAN+rVV10, the best at each charge that the defect held. A relaxation stops, often at its first step in the second functional, once it is predicted to gain under 4 meV more in the first or 8 meV in the second, and that gain is counted. One that runs out of steps may have up to 50 meV left. The size correction (after Kumagai and Oba) uses a static permittivity of 8.8.", "Only the nearest neighbours are listed, so longer bonds may be left out.", "The remaining notes are on the crystal's structure and ground state.", "The gap in r²SCAN+rVV10 is typically 20 to 30% too narrow, by our tests."], "caution": "Some of these results are doubtful; see the notes after them.", "structure": {"cell": {"a": 6.057}, "sites": [["Mg", "1a", 0, 0, 0], ["Cd", "3c", 0, 0.5, 0.5], ["Se", "4e", 0.2446, 0.2446, 0.2446]], "relaxed_in": "r²SCAN+rVV10", "starting_structure": "a calculated one from the Open Quantum Materials Database"}, "values": {"host_band_gap_eV": 2.04, "stable_charges": null, "transition_levels": [{"charges": "+2/+1", "above_valence_band_eV": null, "below_conduction_band_eV": null}], "formation_energy_with_fermi_level_at_valence_band_top_eV": {"+2": -0.25, "+1": null}, "formation_energy_with_fermi_level_in_mid_gap_eV": 1.79, "growth_for_these_energies": {"favours_the_defect": "most", "chemical_potentials_from_elements_at_0_K_eV": {"Cd": 0.0, "Se": -1.45}, "in_equilibrium_with": ["the phases into which the crystal would decompose, in its place", "elemental Cd", "solid MgSe from the Materials Project"]}, "opposite_growth": {"chemical_potentials_from_elements_at_0_K_eV": {"Cd": -1.39, "Se": -0.07}, "in_equilibrium_with": ["the phases into which the crystal would decompose, in its place", "solid CdSe from the Materials Project", "solid MgSe₂ from the Materials Project"], "adds_to_formation_energy_eV": 2.77}}, "ground_state": {"method": "r²SCAN+rVV10", "program": "our DFT code", "energy_above_hull_meV_per_atom": 8, "magnetic_order": "none"}, "notes_on_the_results": {"notes": ["Aligned by the mean electrostatic potential, HSE06's valence-band top lies 0.28 eV below r²SCAN+rVV10's, and its conduction-band bottom 0.21 eV above r²SCAN+rVV10's, whose gap is 1.54 eV with the supercell's settings. Unless it is said below, a deep level stays put while those edges move, so its depth changes by that edge's shift.", "The level (+2/+1) isn't settled: at a charge of +1, the search for a trapped electron found only one that has at most a quarter of its orbital on any one atom, and whose depth this method can't give. Such a carrier can still be a small polaron that one atom shares with its neighbours. By r²SCAN or r²SCAN+rVV10, with the self-interaction taken out, most that we examined had over two thirds of their orbital on seven atoms. Whatever that state's energy, the charges +2 and 0 cross 1.45 eV above the valence-band top and 0.59 eV below the conduction-band bottom.", "At a charge of 0, it has 3 Cd at 2.64 to 2.77 Å and 1 Mg at 2.88 Å, where Se had 1 Mg at 2.57 Å and 3 Cd at 2.64 Å, and 3 Cd atoms have moved 0.8 to 0.9 Å off their sites. At a charge of +2, it has 3 Cd at 2.97 Å and 3 Se at 3.52 Å, where Se had 1 Mg at 2.57 Å and 3 Cd at 2.64 Å (of which 1 Mg is now 4.17 Å away), and lies 1.1 Å off the site.", "These energies put the crystal 8 meV per atom above its competing phases of other formulas, which is within the functional's error, so it is taken as level with them, which narrows the chemical potentials' range or fixes them.", "These further numbers aren't settled. A state at a charge of +1 isn't counted, since a carrier might trap itself more deeply. If it is counted, then by r²SCAN+rVV10's own states, at +2, +1, 0, −1, −2, −3 and −4, the metastable (+2/+1) lies 0.56 eV below the conduction-band bottom. At a charge of +1 the search for a trapped electron found one that is bound by 0.69 eV, but only 20% of it lies on its leading atom. The distortion that traps the electron costs 0.43 eV, so that its light would peak at 0.91 eV.", "Whether a charge more negative than +1 is stable isn't known, since that turns on an energy that this method can't give.", "These numbers aren't settled, and are only for information. The charges that came out stable are +2 and 0. With the Fermi level at the valence-band top, the formation energy came out at 1.69 eV or less at a charge of +1, 2.64 eV at 0, 5.18 eV at −1, 7.83 eV at −2, 11.63 eV at −3 and 15.14 eV at −4. A bound isn't a run's energy, but that of the next charge with a weakly bound carrier added. Counted from the valence-band top, the runs put the level (+2/0) at 1.45 eV.", "With the Fermi level less than 0.12 eV above the valence-band top its energy is below zero, so it would form until it had pushed the Fermi level back."]}, "run_times": {"this_property": ["Our DFT code, r²SCAN single point, 2 runs (8 atoms): 5 s (54 k-points) and 8 s (256 k-points) on 4 vCPUs.", "Our DFT code, r²SCAN single point with band energies, 3 runs (8 atoms): from 3 s (54 k-points, bands at 2 k-points) to 10 s (5×5×5 k-mesh, bands at 4 k-points) on 4 vCPUs, summing to 23 s.", "Our DFT code, HSE06 single point (8 atoms, 54 k-points): 14 s on 16 vCPUs (AMD EPYC).", "Our DFT code, r²SCAN DFPT Γ-point phonons, permittivity and Born charges with their ground state (8 atoms, 5×5×5 k-mesh, further k-points of its own for the field's response): 40 s on 16 vCPUs (AMD EPYC).", "pydefect, finite-size charge corrections, 26 runs: 2 to 4 s each on 4 vCPUs (AMD EPYC), summing to 66 s.", "Its runs, timed or not, include those on the perfect crystal, and any on an element, but not those behind its hull of competing phases."]}}